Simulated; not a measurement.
{"formula": "Ca3Ga2O6", "space_group": "I4/mmm", "property": "barrier to an ion's migration", "of": {"ion": "O", "charge": -2, "mechanism": "vacancy", "path": "the easiest"}, "method": {"name": "HSE06 in a supercell, on paths from nudged elastic bands in the learned potential PET-MAD", "program": "The DFT code, with UPET 0.3.1 and ASE 3.30 for the paths", "known_error": "In our tests on 21 barriers of charged defects in insulators, nearly all of them vacancies, HSE06 missed the measured one by 0.16 eV on average and was too low in 17, where r²SCAN missed by 0.13 eV."}, "notes": ["The barrier is the least energy, above the lowest form of one isolated vacancy, at which the hops that were found join into an endless path. The energy to make the vacancy, its binding to other defects, and zero-point motion are left out.", "The supercell has 99 atoms and repeats every 11.3 Å, with the crystal's lattice held. The vacancy is made by removing O²⁻, against a uniform background charge, so no polaron goes with it. The lattice is r²SCAN's, and HSE06's own could give another barrier. The potential has no notion of charge, so its own energies may be those of another charge.", "The potential's own figures and the hops' lengths come from structures that the learned potential PET-MAD relaxed and DFT didn't. The potential was trained on r²SCAN, and has no notion of charge.", "HSE06 samples the supercell's whole zone with one special k-point.", "Within one search, any second potential only recalculates the energies, with no atom moved, and its figures aren't given here.", "An element's sites are numbered in the order in which the structure lists them.", "The search follows a limited number of forms and hops, and can miss a lower path.", "Fixed settings of the search for hops, unless a run says otherwise: BFGS relaxes the defect's forms to 0.015 eV/Å or for 150 steps, whichever comes first. Each hop is first relaxed halfway along, in up to 5 of the roomiest ways past the atoms in between. Only hops that may bear on a barrier, and a few more, get a band, by one of those ways. Another way gets one only if its middle lies below that band's top, so a lower way can be missed. A band starts with 5 to 9 images between its ends, and has springs of 1 eV/Å² and the improved tangent. FIRE moves it to 0.3 eV/Å or for 25 steps, and then, with its top image climbing and looser limits for the others, to 0.04 eV/Å or for 80 steps. A band that passes a resting place is split there. A top image that hasn't settled is then moved on its own, by BFGS. A hop is given up if its ends relax to other places, if over 0.12 eV/Å is left on its top image, or if an atom jumps over 2.2 Å between images. In a larger cell BFGS relaxes each form and saddle to 0.01 eV/Å or for 110 steps, with a saddle kept from moving along its unstable mode, or along its band if none is found. It counts as lost there if its fastest atom's distance to one of its 4 nearest neighbours changes by over 0.3 Å. Any band still running 120 minutes into the search is stopped, and so is any relaxation at 180 minutes.", "Fixed settings of the denser bands in PET-MAD: up to 12 hops that still have no saddle, and may decide the easiest path or the barrier that was asked for, get such bands from two starts, and keep the lower. Those have 7 to 35 images between their ends, whatever number the run has set, and springs of 5 eV/Å². FIRE moves them whole for up to 250 steps, and only then do their top images climb, by BFGS. They are given up 220 minutes into the search, and in this potential the search's other two limits on time are 180 minutes longer than usual.", "Fixed settings of DFT's correction of a hop: it takes up to 10 quasi-Newton steps, which start from the potential's force constants and move no atom over 0.2 Å. They end once the next is predicted to change the energy by under 0.02 eV, or 0.06 after the last that is allowed, and that change is added. A saddle whose first forces reach 0.15 eV/Å (rms) is also tested by a step off it, if any step is left. HSE06 takes its own such steps after the semilocal functional's, from that one's geometry and force constants wherever it has settled the cell.", "The remaining notes are on the crystal's structure and ground state.", "The gap in r²SCAN is typically 20 to 30% too narrow, by our tests."], "caution": "Some of these results are doubtful; see the notes after them.", "values": {"barrier_eV": 0.5, "path_crosses_the_crystal": "in the ab plane", "hops_calculated_in_DFT": [{"between": "O2 and O2", "length_Å": 2.66, "direction": "along ⟨110⟩", "saddle_above_the_lowest_form_eV": 0.5}, {"between": "the split form on O2/O2 and the split form on O2/O2", "atoms_move_in_step": false, "atoms_move_by_Å": [2.66, 1.76, 1.76], "saddle_above_the_lowest_form_eV": 0.62}, {"between": "the split form on O2/O2 and O2", "atoms_move_in_step": false, "atoms_move_by_Å": [2.66, 1.76], "saddle_above_the_lowest_form_eV": 0.62}, {"between": "the split form on O2/O2 and O2", "length_Å": 1.76, "saddle_above_the_lowest_form_eV": 0.62}, {"between": "the split form on O2/O2 and O2", "atoms_move_in_step": false, "atoms_move_by_Å": [2.66, 1.76], "saddle_above_the_lowest_form_eV": 0.63}, {"between": "the split form on O2/O2 and the split form on O2/O2", "atoms_move_in_step": false, "atoms_move_by_Å": [2.66, 1.76, 1.76], "saddle_above_the_lowest_form_eV": 0.63}, {"between": "O2 and O2", "length_Å": 4.09, "saddle_above_the_lowest_form_eV": 1.15}], "energy_above_the_lowest_form_eV": {"the split form on O2/O2": 0.0, "O2": 0.09, "O1": 1.14}, "neighbours_of_the_moving_ion": {"at_the_limiting_saddle": "1 Ga at 1.75 Å and 2 Ca at 2.14 to 2.31 Å", "nearest_other_atom_there": "O at 2.81 Å", "nearest_Ga_there_had_they_not_moved": "1.52 Å", "nearest_Ga_when_it_is_on_its_lattice_site": "2 at 1.92 Å"}, "by_the_learned_potential_alone": {"barrier_without_size_correction_eV": null, "energies_along_the_limiting_hop_without_size_correction_eV": [0.0, 0.2, 0.48, 0.19, 0.0, 0.09, 0.13, 0.07, 0.0], "limiting_hop_bows_by_Å": 0.2}}, "structure": {"cell": {"a": 3.766, "c": 18.958}, "sites": [["Ca", "2a", 0, 0, 0], ["Ca", "4e", 0, 0, 0.1821], ["Ga", "4e", 0, 0, 0.3977], ["O", "4e", 0, 0, 0.2999], ["O", "8g", 0, 0.5, 0.0818]], "relaxed_in": "r²SCAN", "starting_structure": "a calculated one from the Open Quantum Materials Database"}, "ground_state": {"method": "r²SCAN", "program": "dft", "energy_above_hull_meV_per_atom": 68, "magnetic_order": "none"}, "notes_on_the_results": {"notes": ["In PET-MAD the perfect supercell is slightly unstable: relaxed from small random shifts, its atoms end up to 0.31 Å from their sites, and its energy falls by 1.7 meV per atom, or 0.17 eV in all. The hops are those of the distorted supercell, with one of each kind standing for the rest.", "As the potential relaxes it in this supercell, without DFT, the vacancy is lowest at O2. It is 0.13 eV higher when split, with one O between two empty sites, O2 and O2, that lie 3.10 Å apart (that O has 2 Ga at 1.94 Å and 2 Ca at 2.27 Å); and 1.54 eV higher at O1. As DFT relaxed O1, an atom moved 0.9 Å, so its energy may be another form's.", "The potential's figures are counted from its own lowest form, which it puts 0.13 eV below the one that is lowest in HSE06.", "The barrier isn't corrected for the strain between the defect and its periodic copies, which is often worth 0.1 eV. The potential's correction, from a cell of 198 atoms (12.4 Å), wasn't applied, since the potential misses HSE06's energy for a form or saddle here by over 0.2 eV. With the larger cell's energies, the potential's own barrier would go from 0.48 to 0.29 eV. No elastic band was run there, and its forms and saddles were only relaxed again, so one of them may have turned into another.", "In the potential, and before any correction for the cell's size, the limiting hop has a resting place on the way, 0.48 eV below the saddle.", "For comparison, r²SCAN by the DFT code puts the limiting saddle 0.48 eV above the same form of the vacancy, in the same supercell, where HSE06 has 0.50.", "On the vacancy as r²SCAN had relaxed it, HSE06 found forces of 0.07 eV/Å (rms), and took 1 step, which moved atoms by up to 0.07 Å. On the saddle as r²SCAN had relaxed it, HSE06 found forces of 0.07 eV/Å (rms), and took 1 step, which moved atoms by up to 0.05 Å.", "Of 25 candidate hops, the potential has a finished band for 16. The search dropped 1 of the 25 beforehand, for lying over about 8 eV halfway or for sliding to another resting place. With no correction for the cell's size, it has the limiting hop's top at 0.48 eV. The lowest hops that this calculation left to the potential are one from O2 to O1, of 2.93 Å in the ac plane, with its top at 1.57 eV; one from the split form on O2/O2 to O1, in which 2 atoms move, but not in step, by 2.93 and 1.76 Å, at 1.58 eV; one from the split form on O2/O2 to O1, in which 2 atoms move together, by 2.93 and 1.76 Å, at 1.59 eV. Those with no finished band include one from the split form on O2/O2 to the split form on O2/O2, in which 3 atoms move, by 2.66, 1.76 and 1.76 Å, whose roughly relaxed middle lies at 0.84 eV.", "The potential's own barrier has no value, since the top of a hop that may decide the barrier changes from 0.48 to 0.29 eV between supercells of 99 and 198 atoms. Taken as they stand, its energies give 0.48 eV in this supercell."]}, "run_times": {"this_property": ["HSE06 single point, 20 runs: from 11 s (11 atoms, 49 k-points) to 2.9 min (98 atoms, 1 k-point, charged cell) on 16 vCPUs, summing to 27 min.", "r²SCAN single point, 29 runs: from 4 s (11 atoms, 49 k-points) to 66 s (98 atoms, 1 k-point, charged cell) on 4 vCPUs, summing to 22 min.", "The learned potential PET-MAD, relaxations and nudged elastic bands for a vacancy's hops, then single points of the smaller cell in PET-OMat (98 atoms, at least 16 paths, minima and saddles relaxed again with 197 atoms): 4.5 h on 16 vCPUs (AMD EPYC).", "The learned potential PET-MAD, finite-difference Hessian to precondition DFT's steps, 10 runs (98 atoms): 96 s to 2.1 min each on 4 vCPUs (AMD EPYC), summing to 18 min.", "Together these used 81 vCPU-hours."]}}